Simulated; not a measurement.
{"material": "Tl(0001) on PbF₂(111) (fluorite structure)", "family": "metal films on oxides and halides", "design": {"metal": "Tl(0001)", "substrate": "PbF2(111)"}, "interface": "Tl(0001) on PbF₂(111) (fluorite structure)", "metal_structure": "hcp", "model": "A clean film on a clean face, at 0 K. It is strained to a common cell with at least six of its atoms to a layer, and never to a smaller one or a multiple of that, even where the two lattices match, so it usually meets the face at many different sites. The work of adhesion is the work to part them, or twice the metal's surface energy if that is less. The contact angle follows from it by the Young–Dupré equation.", "method": "r²SCAN+rVV10 with PAW at 450 eV, in the DFT code. The learned potential PET-MAD searched for the face's reconstruction and the film's placing, and DFT relaxed the lowest that it found, with the ceramic's lower half held and the film's outer layers rigid. There is no dipole correction. Each material's crystal and surface energy, and an insulator's band edges, were calculated once beforehand, and aren't among this design's timed runs.", "check_against_measurements": {"summary": "The work of adhesion was compared with published wetting, mostly read at second hand (Harding 1970, Ogino 1973, Li 1992, Gladkikh 2015, and others). Nearly all is of liquid drops, whose works were divided by 0.78, the median ratio of the liquids' measured tensions to the calculated surface energies. On 46 pairs, changes were 0.73 J/m² off, against 0.84 for predicting none, but changes of substrate alone were no better than predicting none, and Fe, Co and Ni on silica came out about 1 J/m² too low. So the least change is supported only for a change of metal. A single contact angle, fitted to all pairs, does better, at 0.60. Pairs that reacted in the laboratory were left out, though some are allowed here, such as Ti on MgO. The angle was not scored, and the height and the barrier are unchecked. Three pairs that were found later, on Y₂O₃ and BaTiO₃, were missed by 0.4 to 0.6 J/m², and leave those figures nearly as they are. Only 16 of the listed crystals were compared, so the rest are unchecked, as are films of Sb, Bi and compounds.", "properties": {"work of adhesion": {"bar": "missed, with an error in a change of 0.73 J/m² where at most 0.45 was allowed, and 73% of signs right where 80% were needed", "least_change_taken_as_resolved": "0.8 J/m²"}}, "failed": {"a work of adhesion's change between two substrates": "an error in a change of 0.68 J/m², against a bar of 0.45 and 0.60 for predicting no change"}}, "warnings": ["There is no spin–orbit coupling, which weakens the bonds of metallic bismuth, and lowers the conduction edge of a compound of lead or bismuth."], "work_of_adhesion_J_per_m2": 0.4, "work_to_part_J_per_m2": 0.4, "work_to_part_before_sides_relax_J_per_m2": 0.41, "work_to_part_by_PET_MAD_J_per_m2": 0.25, "given_back_as_sides_relax_J_per_m2": {"film": 0.0, "ceramic": 0.0}, "contact_angle_degrees": 98, "metal_surface_energy_J_per_m2": 0.47, "ceramic_surface_energy_mean_of_both_faces_J_per_m2": 0.38, "first_layer_above_highest_ceramic_atom_angstrom": 2.8, "first_layer_to_nearest_ceramic_atom": {"Tl–F": {"least_angstrom": 2.8, "mean_angstrom": 3.19, "film_atoms": 13, "film_atoms_near_the_least": 6, "near_means_within_angstrom": 0.35}, "Tl–Pb": {"least_angstrom": 3.57, "mean_angstrom": 3.81, "film_atoms": 13, "film_atoms_near_the_least": 9, "near_means_within_angstrom": 0.35}}, "in_the_top_angstrom_of_a_cell_of_the_bare_face": "1 F and 1 Pb", "area_angstrom2": 135.2, "film_principal_strains": [-0.0067, -0.0067], "angle_as_laid_between_film_shortest_in_plane_bond_and_face_shortest_repeat_degrees": 13.9, "k_mesh": [3, 3, 1], "electron_barrier_with_HSE06_edges_eV": 1.66, "ceramic_HSE06_gap_on_its_mesh_eV": 5.75, "barrier_range_over_the_middle_atoms_eV": 0.18, "barrier_definition": "The bulk's HSE06 conduction edge, lined up on the electrostatic potential at the slab's middle atoms, less the slab's r²SCAN+rVV10 Fermi level. The range is the span of those atoms' line-ups. That span is between single sites of a thin, relaxed slab, and isn't the mean's error. In 173 test designs the innermost atoms alone moved the mean by at most about 0.25 eV.", "bulk_HSE06_and_r2SCAN_edges_seconds_on_16_CPUs": 18, "crystals": ["PbF₂ is indexed in Fm-3m, with a = 5.891 Å, as DFT relaxed it. It started from the Crystallography Open Database's entry 9014557, which PET-MAD relaxed first."], "structure_relaxed_by_PET_MAD": {"cell_angstrom": [[12.496, 0.0, 0.0], [6.248, 10.822, 0.0], [0.0, 0.0, 30.5]], "elements": ["F", "F", "F", "F", "F", "F", "F", "F", "F", "Pb", "Pb", "Pb", "Pb", "Pb", "Pb", "Pb", "Pb", "Pb", "F", "F", "F", "F", "F", "F", "F", "F", "F", "F", "F", "F", "F", "F", "F", "F", "F", "F", "Pb", "Pb", "Pb", "Pb", "Pb", "Pb", "Pb", "Pb", "Pb", "F", "F", "F", "F", "F", "F", "F", "F", "F", "F", "F", "F", "F", "F", "F", "F", "F", "F", "Pb", "Pb", "Pb", "Pb", "Pb", "Pb", "Pb", "Pb", "Pb", "F", "F", "F", "F", "F", "F", "F", "F", "F", "Tl", "Tl", "Tl", "Tl", "Tl", "Tl", "Tl", "Tl", "Tl", "Tl", "Tl", "Tl", "Tl", "Tl", "Tl", "Tl", "Tl", "Tl", "Tl", "Tl", "Tl", "Tl", "Tl", "Tl", "Tl", "Tl", "Tl", "Tl", "Tl", "Tl", "Tl", "Tl", "Tl", "Tl", "Tl", "Tl", "Tl", "Tl", "Tl", "Tl", "Tl", "Tl", "Tl", "Tl", "Tl", "Tl", "Tl", "Tl", "Tl", "Tl", "Tl", "Tl"], "positions_angstrom": [[4.164, 2.404, 5.5], [6.246, 6.011, 5.5], [8.329, 9.618, 5.5], [8.329, 2.404, 5.5], [10.412, 6.011, 5.5], [12.494, 9.618, 5.5], [12.494, 2.404, 5.5], [14.577, 6.011, 5.5], [16.66, 9.618, 5.5], [2.078, 1.2, 6.155], [4.161, 4.807, 6.155], [6.244, 8.414, 6.155], [6.244, 1.2, 6.155], [8.326, 4.807, 6.155], [10.409, 8.414, 6.155], [10.409, 1.2, 6.155], [12.492, 4.807, 6.155], [14.574, 8.414, 6.155], [18.743, 10.821, 7.05], [14.578, 3.606, 7.05], [16.66, 7.213, 7.05], [10.412, 10.821, 7.05], [6.247, 3.606, 7.05], [8.33, 7.213, 7.05], [14.578, 10.821, 7.05], [10.412, 3.606, 7.05], [12.495, 7.213, 7.05], [2.081, 1.201, 8.611], [4.163, 4.808, 8.611], [6.246, 8.416, 8.611], [6.246, 1.201, 8.611], [8.329, 4.808, 8.611], [10.411, 8.416, 8.611], [10.411, 1.201, 8.611], [12.494, 4.808, 8.611], [14.577, 8.416, 8.611], [0.0, 0.0, 9.525], [2.083, 3.607, 9.525], [4.165, 7.215, 9.525], [4.165, 0.0, 9.525], [6.248, 3.607, 9.525], [8.331, 7.215, 9.525], [8.331, 0.0, 9.525], [10.413, 3.607, 9.525], [12.496, 7.215, 9.525], [4.165, 2.406, 10.466], [6.249, 6.012, 10.464], [8.329, 9.616, 10.465], [8.329, 2.408, 10.463], [10.414, 6.009, 10.465], [12.495, 9.618, 10.454], [12.496, 2.406, 10.472], [14.584, 6.011, 10.462], [16.663, 9.621, 10.461], [18.742, 10.821, 12.087], [14.577, 3.61, 12.086], [16.665, 7.219, 12.088], [10.41, 10.824, 12.08], [6.244, 3.611, 12.091], [8.33, 7.209, 12.092], [14.578, 10.824, 12.076], [10.41, 3.607, 12.091], [12.495, 7.214, 12.078], [4.151, 2.398, 12.949], [6.248, 6.012, 12.949], [8.319, 9.611, 12.95], [8.318, 2.416, 12.939], [10.414, 6.0, 12.945], [12.487, 9.611, 12.916], [12.497, 2.406, 12.959], [14.592, 6.005, 12.939], [16.662, 9.631, 12.935], [2.081, 1.194, 13.756], [4.162, 4.821, 13.784], [6.254, 8.427, 13.786], [6.232, 1.197, 13.763], [8.328, 4.797, 13.792], [10.426, 8.408, 13.765], [10.402, 1.205, 13.768], [12.508, 4.813, 13.768], [14.578, 8.426, 13.759], [3.477, 3.049, 16.636], [6.889, 3.838, 16.586], [7.841, 7.15, 16.598], [8.834, 10.589, 16.596], [10.163, 4.583, 16.595], [11.124, 8.048, 16.527], [5.979, 0.576, 16.514], [13.42, 5.432, 16.568], [14.525, 8.732, 16.514], [9.388, 1.202, 16.519], [4.397, 6.26, 16.574], [17.996, 9.531, 16.575], [12.644, 2.105, 16.736], [2.06, 1.592, 19.502], [5.393, 2.429, 19.466], [6.365, 5.767, 19.455], [7.36, 9.092, 19.459], [8.756, 3.226, 19.452], [9.749, 6.564, 19.456], [10.711, 9.907, 19.464], [12.128, 4.087, 19.493], [13.105, 7.418, 19.474], [14.047, 10.747, 19.465], [15.486, 4.946, 19.466], [16.469, 8.272, 19.466], [11.164, 0.743, 19.486], [3.493, 2.959, 22.242], [6.857, 3.792, 22.242], [7.818, 7.121, 22.242], [8.779, 10.451, 22.242], [10.221, 4.624, 22.242], [11.182, 7.954, 22.242], [5.896, 0.462, 22.242], [13.586, 5.456, 22.242], [14.547, 8.786, 22.242], [9.26, 1.294, 22.242], [4.454, 6.289, 22.242], [17.911, 9.619, 22.242], [12.624, 2.127, 22.242], [2.051, 1.572, 25.0], [5.415, 2.404, 25.0], [6.376, 5.734, 25.0], [7.338, 9.064, 25.0], [8.779, 3.236, 25.0], [9.741, 6.566, 25.0], [10.702, 9.896, 25.0], [12.144, 4.069, 25.0], [13.105, 7.399, 25.0], [14.066, 10.729, 25.0], [15.508, 4.901, 25.0], [16.469, 8.231, 25.0], [11.182, 0.739, 25.0]]}, "structure_relaxed_by_DFT": {"cell_angstrom": [[12.496, 0.0, 0.0], [6.248, 10.822, 0.0], [0.0, 0.0, 30.5]], "elements": ["F", "F", "F", "F", "F", "F", "F", "F", "F", "Pb", "Pb", "Pb", "Pb", "Pb", "Pb", "Pb", "Pb", "Pb", "F", "F", "F", "F", "F", "F", "F", "F", "F", "F", "F", "F", "F", "F", "F", "F", "F", "F", "Pb", "Pb", "Pb", "Pb", "Pb", "Pb", "Pb", "Pb", "Pb", "F", "F", "F", "F", "F", "F", "F", "F", "F", "F", "F", "F", "F", "F", "F", "F", "F", "F", "Pb", "Pb", "Pb", "Pb", "Pb", "Pb", "Pb", "Pb", "Pb", "F", "F", "F", "F", "F", "F", "F", "F", "F", "Tl", "Tl", "Tl", "Tl", "Tl", "Tl", "Tl", "Tl", "Tl", "Tl", "Tl", "Tl", "Tl", "Tl", "Tl", "Tl", "Tl", "Tl", "Tl", "Tl", "Tl", "Tl", "Tl", "Tl", "Tl", "Tl", "Tl", "Tl", "Tl", "Tl", "Tl", "Tl", "Tl", "Tl", "Tl", "Tl", "Tl", "Tl", "Tl", "Tl", "Tl", "Tl", "Tl", "Tl", "Tl", "Tl", "Tl", "Tl", "Tl", "Tl", "Tl", "Tl"], "positions_angstrom": [[4.164, 2.404, 5.5], [6.246, 6.011, 5.5], [8.329, 9.618, 5.5], [8.329, 2.404, 5.5], [10.412, 6.011, 5.5], [12.494, 9.618, 5.5], [12.494, 2.404, 5.5], [14.577, 6.011, 5.5], [16.66, 9.618, 5.5], [2.078, 1.2, 6.155], [4.161, 4.807, 6.155], [6.244, 8.414, 6.155], [6.244, 1.2, 6.155], [8.326, 4.807, 6.155], [10.409, 8.414, 6.155], [10.409, 1.2, 6.155], [12.492, 4.807, 6.155], [14.574, 8.414, 6.155], [18.743, 10.821, 7.05], [14.578, 3.606, 7.05], [16.66, 7.213, 7.05], [10.412, 10.821, 7.05], [6.247, 3.606, 7.05], [8.33, 7.213, 7.05], [14.578, 10.821, 7.05], [10.412, 3.606, 7.05], [12.495, 7.213, 7.05], [2.081, 1.201, 8.611], [4.163, 4.808, 8.611], [6.246, 8.416, 8.611], [6.246, 1.201, 8.611], [8.329, 4.808, 8.611], [10.411, 8.416, 8.611], [10.411, 1.201, 8.611], [12.494, 4.808, 8.611], [14.577, 8.416, 8.611], [0.0, 0.0, 9.525], [2.083, 3.607, 9.525], [4.165, 7.215, 9.525], [4.165, 0.0, 9.525], [6.248, 3.607, 9.525], [8.331, 7.215, 9.525], [8.331, 0.0, 9.525], [10.413, 3.607, 9.525], [12.496, 7.215, 9.525], [4.163, 2.402, 10.416], [6.247, 6.012, 10.424], [8.33, 9.619, 10.417], [8.328, 2.404, 10.42], [10.413, 6.011, 10.42], [12.495, 9.617, 10.422], [12.495, 2.404, 10.412], [14.577, 6.013, 10.418], [16.658, 9.62, 10.418], [18.737, 10.811, 12.023], [14.587, 3.614, 12.024], [16.664, 7.214, 12.023], [10.424, 10.812, 12.025], [6.255, 3.61, 12.024], [8.33, 7.209, 12.025], [14.573, 10.819, 12.023], [10.402, 3.616, 12.025], [12.493, 7.221, 12.025], [4.158, 2.406, 12.919], [6.251, 6.015, 12.92], [8.325, 9.617, 12.918], [8.326, 2.417, 12.914], [10.412, 6.002, 12.917], [12.491, 9.618, 12.904], [12.5, 2.405, 12.924], [14.588, 6.005, 12.91], [16.669, 9.628, 12.91], [2.083, 1.203, 13.542], [4.165, 4.813, 13.569], [6.252, 8.418, 13.571], [6.246, 1.207, 13.57], [8.328, 4.808, 13.582], [10.412, 8.415, 13.578], [10.416, 1.202, 13.56], [12.495, 4.804, 13.558], [14.581, 8.415, 13.564], [3.461, 3.004, 16.431], [6.858, 3.808, 16.351], [7.832, 7.132, 16.352], [8.803, 10.516, 16.411], [10.198, 4.594, 16.384], [11.159, 7.985, 16.342], [5.909, 0.516, 16.361], [13.514, 5.434, 16.386], [14.548, 8.773, 16.345], [9.315, 1.263, 16.36], [4.431, 6.277, 16.352], [17.969, 9.597, 16.388], [12.632, 2.111, 16.476], [2.058, 1.576, 19.159], [5.419, 2.419, 19.135], [6.379, 5.74, 19.117], [7.347, 9.059, 19.133], [8.771, 3.238, 19.125], [9.737, 6.569, 19.124], [10.71, 9.896, 19.138], [12.135, 4.08, 19.15], [13.103, 7.408, 19.137], [14.064, 10.734, 19.138], [15.509, 4.923, 19.138], [16.476, 8.233, 19.132], [11.174, 0.734, 19.149], [3.492, 2.966, 21.794], [6.856, 3.799, 21.794], [7.817, 7.129, 21.794], [8.778, 10.458, 21.794], [10.22, 4.631, 21.794], [11.182, 7.961, 21.794], [5.895, 0.469, 21.794], [13.585, 5.464, 21.794], [14.546, 8.794, 21.794], [9.259, 1.302, 21.794], [4.453, 6.296, 21.794], [17.91, 9.626, 21.794], [12.623, 2.134, 21.794], [2.05, 1.579, 24.552], [5.414, 2.412, 24.552], [6.375, 5.741, 24.552], [7.337, 9.071, 24.552], [8.778, 3.244, 24.552], [9.74, 6.574, 24.552], [10.701, 9.904, 24.552], [12.143, 4.076, 24.552], [13.104, 7.406, 24.552], [14.065, 10.736, 24.552], [15.507, 4.909, 24.552], [16.468, 8.239, 24.552], [11.182, 0.747, 24.552]]}, "run_times": ["search of a film's placings with PET-MAD (133 atoms): 102 s on 16 vCPUs (AMD EPYC).", "r²SCAN+rVV10 relaxation of a slab, 5 runs (52 to 133 atoms): 65 to 522 s each on 16 vCPUs (AMD EPYC, Intel Xeon).", "r²SCAN+rVV10 levels of a slab (133 atoms): 140 s on 16 vCPUs (AMD EPYC)."]}